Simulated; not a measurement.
{"series": "On β-ZrF₄(100), a reagent hands one CH₃ to one Zr atom, and leaves with one of the surface's halogen atoms", "what_changes": "the reagent", "about": "These values are gathered from the members' own records, and the series may have further members that aren't given here. A pair of members is compared in the methods that have both. The methods disagree on it if two put it in opposite orders, each by more than any stated margin, and it's otherwise too close to tell if one is within that margin. Signs are counted likewise. A percentage is null where the mean size is within the margin. Agreement between methods doesn't show that they're right.", "quantities": [{"quantity": "the barrier from the lowest earlier minimum on the surface to the saddle, in eV", "methods_and_checks": ["A model of a step in thermal atomic layer etching. Materials and reagents are varied systematically, so this pair needn't be a known or workable etch. A star marks what is bound to the surface. Each gas is the one written molecule, though some would condense or form dimers, as those of Al and Ga do strongly. Plane-wave PAW DFT on slabs in the DFT code, with no zero-point terms. A learned potential proposed the structures, r²SCAN+rVV10 converged them, and any other method is a single point on those. This sort missed our check against the temperatures at which chlorosilanes begin to exchange Cl for F on fluoride powders, which tests only an order. Over 14 cases, the path's highest point over the free reagent in r²SCAN+rVV10 put 16 of 22 like pairs (73%) in the measured order, where the mark was 75% and chance gives 50%. No other reagent or sort of surface was tested. Si(CH₃)₄, which doesn't react, lay above SiCl₄ on 5 of the 5 fluorides that have both values, where the mark was 5 of 6. No single step's measured barrier was found. RPBE has no dispersion term, so can put a state that dispersion binds, as it does a large adsorbed molecule, far too high. The methods' agreement is therefore also counted without it. A search with twice the effort and another seed led DFT to a highest saddle or a product over 0.1 eV lower in 8 of 28 repeated cases (by up to 1.19 eV), and to another sort of outcome in 3. On bare oxides alone, it found a lower one in 4 of 7. "], "members": [{"member": "Al(CH₃)₃", "note": "F* + Al(CH₃)₃ → CH₃* + AlF(CH₃)₂. Al goes to a terminal F of the same Zr atom. The Al–F bond is already made at the path's start, and its forming may have a barrier. In r²SCAN+rVV10 this path's own products lie 1.5 eV above the saddle. Its own record lists a doubt.", "r²SCAN+rVV10": 0.18, "HSE06-D3(BJ)": 0.18, "rev-vdW-DF2": 0.17, "RPBE": 0.22, "ωB97M-V": 0.12}, {"member": "AlCl(CH₃)₂", "note": "F* + AlCl(CH₃)₂ → CH₃* + AlFCl(CH₃). Al goes to a terminal F of the same Zr atom. The Al–F bond is already made at the path's start, and its forming may have a barrier. In r²SCAN+rVV10 this path's own products lie 1.3 eV above the saddle. No path was converged up to one of its minima, so a higher saddle may lie there. Its own record lists a doubt. It counts from the gas bound at another site.", "r²SCAN+rVV10": 0.9, "HSE06-D3(BJ)": 0.93, "rev-vdW-DF2": 0.9, "RPBE": 0.87, "ωB97M-V": 0.89}, {"member": "B(CH₃)₃", "note": "F* + B(CH₃)₃ → CH₃* + BF(CH₃)₂. B goes to a terminal F of the same Zr atom. In r²SCAN+rVV10 this path's own products lie 0.7 eV above the saddle. Its own record lists a doubt.", "r²SCAN+rVV10": 0.44, "HSE06-D3(BJ)": 0.52, "rev-vdW-DF2": 0.57, "RPBE": 1.06, "ωB97M-V": 0.47}, {"member": "Ga(CH₃)₃", "note": "F* + Ga(CH₃)₃ → CH₃* + GaF(CH₃)₂. Ga goes to a terminal F of the same Zr atom. The Ga–F bond is already made at the path's start, and its forming may have a barrier. In r²SCAN+rVV10 this path's own products lie 1.8 eV above the saddle. Its own record lists a doubt.", "r²SCAN+rVV10": 0.18, "HSE06-D3(BJ)": 0.14, "rev-vdW-DF2": 0.17, "RPBE": 0.14, "ωB97M-V": 0.12}, {"member": "In(CH₃)₃", "note": "F* + In(CH₃)₃ → CH₃* + InF(CH₃)₂. In goes to a terminal F of the same Zr atom. The In–F bond is already made at the path's start, and its forming may have a barrier. In r²SCAN+rVV10 this path's own products lie 2.2 eV above the saddle. Its own record lists a doubt. Its saddle is very loose, or another motion's.", "r²SCAN+rVV10": 0.05, "HSE06-D3(BJ)": 0.03, "rev-vdW-DF2": 0.05, "RPBE": 0.0, "ωB97M-V": 0.03}, {"member": "Si(CH₃)₄", "note": "F* + Si(CH₃)₄ → CH₃* + SiF(CH₃)₃. Si goes to a terminal F of the same Zr atom. Its own record lists a doubt.", "r²SCAN+rVV10": 1.51, "HSE06-D3(BJ)": 1.56, "rev-vdW-DF2": 1.49, "RPBE": 1.72, "ωB97M-V": 1.48}, {"member": "Zn(CH₃)₂", "note": "F* + Zn(CH₃)₂ → CH₃* + ZnF(CH₃). Zn goes to a terminal F of the same Zr atom. In r²SCAN+rVV10 this path's own products lie 1.8 eV above the saddle. Only a part of the step has a saddle."}], "agreement": {"margin": 0.03, "all methods but RPBE": {"on_each_member's_sign": {"agree": 5, "disagree": 0, "too_close_to_tell": 1}, "on_each_pair's_order": {"agree": 14, "disagree": 0, "too_close_to_tell": 1}}, "all methods": {"on_each_member's_sign": {"agree": 5, "disagree": 0, "too_close_to_tell": 1}, "on_each_pair's_order": {"agree": 13, "disagree": 1, "too_close_to_tell": 1}}, "HSE06-D3(BJ) against r²SCAN+rVV10": {"on_each_member's_sign": {"agree": 5, "disagree": 0, "too_close_to_tell": 1}, "on_each_pair's_order": {"agree": 14, "disagree": 0, "too_close_to_tell": 1}, "mean_difference": 0.0167, "mean_absolute_difference_as_percent_of_the_mean_size": 6.7, "mean_absolute_difference_in_changes_between_members_as_percent_of_their_mean_size": 8.6}, "rev-vdW-DF2 against r²SCAN+rVV10": {"on_each_member's_sign": {"agree": 6, "disagree": 0}, "on_each_pair's_order": {"agree": 14, "disagree": 0, "too_close_to_tell": 1}, "mean_difference": 0.015, "mean_absolute_difference_as_percent_of_the_mean_size": 5.2, "mean_absolute_difference_in_changes_between_members_as_percent_of_their_mean_size": 8.1}, "ωB97M-V against r²SCAN+rVV10": {"on_each_member's_sign": {"agree": 5, "disagree": 0, "too_close_to_tell": 1}, "on_each_pair's_order": {"agree": 14, "disagree": 0, "too_close_to_tell": 1}, "mean_difference": -0.025, "mean_absolute_difference_as_percent_of_the_mean_size": 6.4, "mean_absolute_difference_in_changes_between_members_as_percent_of_their_mean_size": 6.3}, "RPBE against r²SCAN+rVV10": {"on_each_member's_sign": {"agree": 5, "disagree": 0, "too_close_to_tell": 1}, "on_each_pair's_order": {"agree": 13, "disagree": 1, "too_close_to_tell": 1}, "mean_difference": 0.125, "mean_absolute_difference_as_percent_of_the_mean_size": 30.4, "mean_absolute_difference_in_changes_between_members_as_percent_of_their_mean_size": 42.9}}}, {"quantity": "the largest rise on the whole way from the reactants to the products, any desorption included, in eV", "methods_and_checks": ["A model of a step in thermal atomic layer etching. Materials and reagents are varied systematically, so this pair needn't be a known or workable etch. A star marks what is bound to the surface. Each gas is the one written molecule, though some would condense or form dimers, as those of Al and Ga do strongly. Plane-wave PAW DFT on slabs in the DFT code, with no zero-point terms. A learned potential proposed the structures, r²SCAN+rVV10 converged them, and any other method is a single point on those. This sort missed our check against the temperatures at which chlorosilanes begin to exchange Cl for F on fluoride powders, which tests only an order. Over 14 cases, the path's highest point over the free reagent in r²SCAN+rVV10 put 16 of 22 like pairs (73%) in the measured order, where the mark was 75% and chance gives 50%. No other reagent or sort of surface was tested. Si(CH₃)₄, which doesn't react, lay above SiCl₄ on 5 of the 5 fluorides that have both values, where the mark was 5 of 6. No single step's measured barrier was found. RPBE has no dispersion term, so can put a state that dispersion binds, as it does a large adsorbed molecule, far too high. The methods' agreement is therefore also counted without it. A search with twice the effort and another seed led DFT to a highest saddle or a product over 0.1 eV lower in 8 of 28 repeated cases (by up to 1.19 eV), and to another sort of outcome in 3. On bare oxides alone, it found a lower one in 4 of 7. "], "members": [{"member": "Al(CH₃)₃", "note": "F* + Al(CH₃)₃ → CH₃* + AlF(CH₃)₂. Al goes to a terminal F of the same Zr atom. The Al–F bond is already made at the path's start, and its forming may have a barrier. In r²SCAN+rVV10 this path's own products lie 1.5 eV above the saddle. In r²SCAN+rVV10 it is the leaving molecule's desorption (with any later settling of the surface), after the exchange, from the most strongly bound state that a separate search found, into which no path was calculated. Along the path alone it's 1.96 eV. Its own record lists a doubt.", "r²SCAN+rVV10": 2.11, "HSE06-D3(BJ)": 2.01, "rev-vdW-DF2": 1.72, "RPBE": 0.74, "ωB97M-V": 2.08}, {"member": "AlCl(CH₃)₂", "note": "F* + AlCl(CH₃)₂ → CH₃* + AlFCl(CH₃). Al goes to a terminal F of the same Zr atom. The Al–F bond is already made at the path's start, and its forming may have a barrier. In r²SCAN+rVV10 this path's own products lie 1.3 eV above the saddle. No path was converged up to one of its minima, so a higher saddle may lie there. Its own record lists a doubt. It counts from the gas bound at another site.", "r²SCAN+rVV10": 2.22, "HSE06-D3(BJ)": 2.13, "rev-vdW-DF2": 1.92, "RPBE": 1.0, "ωB97M-V": 2.18}, {"member": "B(CH₃)₃", "note": "F* + B(CH₃)₃ → CH₃* + BF(CH₃)₂. B goes to a terminal F of the same Zr atom. In r²SCAN+rVV10 this path's own products lie 0.7 eV above the saddle. Its own record lists a doubt.", "r²SCAN+rVV10": 1.11, "HSE06-D3(BJ)": 1.02, "rev-vdW-DF2": 1.04, "RPBE": 1.37, "ωB97M-V": 1.09}, {"member": "Ga(CH₃)₃", "note": "F* + Ga(CH₃)₃ → CH₃* + GaF(CH₃)₂. Ga goes to a terminal F of the same Zr atom. The Ga–F bond is already made at the path's start, and its forming may have a barrier. In r²SCAN+rVV10 this path's own products lie 1.8 eV above the saddle. In r²SCAN+rVV10 it is the leaving molecule's desorption (with any later settling of the surface), after the exchange, from the most strongly bound state that a separate search found, into which no path was calculated. Along the path alone it's 2.02 eV. Its own record lists a doubt.", "r²SCAN+rVV10": 2.14, "HSE06-D3(BJ)": 2.02, "rev-vdW-DF2": 1.78, "RPBE": 1.15, "ωB97M-V": 2.14}, {"member": "In(CH₃)₃", "note": "F* + In(CH₃)₃ → CH₃* + InF(CH₃)₂. In goes to a terminal F of the same Zr atom. The In–F bond is already made at the path's start, and its forming may have a barrier. In r²SCAN+rVV10 this path's own products lie 2.2 eV above the saddle. Its own record lists a doubt.", "r²SCAN+rVV10": 2.46, "HSE06-D3(BJ)": 2.35, "rev-vdW-DF2": 2.11, "RPBE": 1.17, "ωB97M-V": 2.45}, {"member": "Si(CH₃)₄", "note": "F* + Si(CH₃)₄ → CH₃* + SiF(CH₃)₃. Si goes to a terminal F of the same Zr atom. Its own record lists a doubt.", "r²SCAN+rVV10": 1.51, "HSE06-D3(BJ)": 1.56, "rev-vdW-DF2": 1.49, "RPBE": 2.21, "ωB97M-V": 1.48}, {"member": "Zn(CH₃)₂", "note": "F* + Zn(CH₃)₂ → CH₃* + ZnF(CH₃). Zn goes to a terminal F of the same Zr atom. In r²SCAN+rVV10 this path's own products lie 1.8 eV above the saddle. Only a part of the step has a saddle, so this path may rise further. Its own record lists a doubt.", "r²SCAN+rVV10": 2.04, "HSE06-D3(BJ)": 1.91, "rev-vdW-DF2": 1.79, "RPBE": 1.38, "ωB97M-V": 2.0}], "agreement": {"margin": 0.03, "all methods but RPBE": {"on_each_member's_sign": {"agree": 7, "disagree": 0}, "on_each_pair's_order": {"agree": 18, "disagree": 1, "too_close_to_tell": 2}}, "all methods": {"on_each_member's_sign": {"agree": 7, "disagree": 0}, "on_each_pair's_order": {"agree": 4, "disagree": 14, "too_close_to_tell": 3}}, "HSE06-D3(BJ) against r²SCAN+rVV10": {"on_each_member's_sign": {"agree": 7, "disagree": 0}, "on_each_pair's_order": {"agree": 20, "disagree": 0, "too_close_to_tell": 1}, "mean_difference": -0.0843, "mean_absolute_difference_as_percent_of_the_mean_size": 5.1, "mean_absolute_difference_in_changes_between_members_as_percent_of_their_mean_size": 11.1}, "rev-vdW-DF2 against r²SCAN+rVV10": {"on_each_member's_sign": {"agree": 7, "disagree": 0}, "on_each_pair's_order": {"agree": 18, "disagree": 1, "too_close_to_tell": 2}, "mean_difference": -0.249, "mean_absolute_difference_as_percent_of_the_mean_size": 12.8, "mean_absolute_difference_in_changes_between_members_as_percent_of_their_mean_size": 32.1}, "ωB97M-V against r²SCAN+rVV10": {"on_each_member's_sign": {"agree": 7, "disagree": 0}, "on_each_pair's_order": {"agree": 20, "disagree": 0, "too_close_to_tell": 1}, "mean_difference": -0.0243, "mean_absolute_difference_as_percent_of_the_mean_size": 1.3, "mean_absolute_difference_in_changes_between_members_as_percent_of_their_mean_size": 3.4}, "RPBE against r²SCAN+rVV10": {"on_each_member's_sign": {"agree": 7, "disagree": 0}, "on_each_pair's_order": {"agree": 4, "disagree": 14, "too_close_to_tell": 3}, "mean_difference": -0.653, "mean_absolute_difference_as_percent_of_the_mean_size": 47.8, "mean_absolute_difference_in_changes_between_members_as_percent_of_their_mean_size": 177.2}}}, {"quantity": "the saddle's energy from the gas, in eV", "methods_and_checks": ["A model of a step in thermal atomic layer etching. Materials and reagents are varied systematically, so this pair needn't be a known or workable etch. A star marks what is bound to the surface. Each gas is the one written molecule, though some would condense or form dimers, as those of Al and Ga do strongly. Plane-wave PAW DFT on slabs in the DFT code, with no zero-point terms. A learned potential proposed the structures, r²SCAN+rVV10 converged them, and any other method is a single point on those. This sort missed our check against the temperatures at which chlorosilanes begin to exchange Cl for F on fluoride powders, which tests only an order. Over 14 cases, the path's highest point over the free reagent in r²SCAN+rVV10 put 16 of 22 like pairs (73%) in the measured order, where the mark was 75% and chance gives 50%. No other reagent or sort of surface was tested. Si(CH₃)₄, which doesn't react, lay above SiCl₄ on 5 of the 5 fluorides that have both values, where the mark was 5 of 6. No single step's measured barrier was found. RPBE has no dispersion term, so can put a state that dispersion binds, as it does a large adsorbed molecule, far too high. The methods' agreement is therefore also counted without it. A search with twice the effort and another seed led DFT to a highest saddle or a product over 0.1 eV lower in 8 of 28 repeated cases (by up to 1.19 eV), and to another sort of outcome in 3. On bare oxides alone, it found a lower one in 4 of 7. "], "members": [{"member": "Al(CH₃)₃", "note": "F* + Al(CH₃)₃ → CH₃* + AlF(CH₃)₂. Al goes to a terminal F of the same Zr atom. The Al–F bond is already made at the path's start, and its forming may have a barrier. In r²SCAN+rVV10 this path's own products lie 1.5 eV above the saddle. Its own record lists a doubt.", "r²SCAN+rVV10": -1.22, "HSE06-D3(BJ)": -1.13, "rev-vdW-DF2": -0.9, "RPBE": 0.15, "ωB97M-V": -1.21}, {"member": "AlCl(CH₃)₂", "note": "F* + AlCl(CH₃)₂ → CH₃* + AlFCl(CH₃). Al goes to a terminal F of the same Zr atom. The Al–F bond is already made at the path's start, and its forming may have a barrier. In r²SCAN+rVV10 this path's own products lie 1.3 eV above the saddle. No path was converged up to one of its minima, so a higher saddle may lie there. Its own record lists a doubt.", "r²SCAN+rVV10": -0.92, "HSE06-D3(BJ)": -0.81, "rev-vdW-DF2": -0.56, "RPBE": 0.48, "ωB97M-V": -0.89}, {"member": "B(CH₃)₃", "note": "F* + B(CH₃)₃ → CH₃* + BF(CH₃)₂. B goes to a terminal F of the same Zr atom. In r²SCAN+rVV10 this path's own products lie 0.7 eV above the saddle. Its own record lists a doubt.", "r²SCAN+rVV10": 0.1, "HSE06-D3(BJ)": 0.21, "rev-vdW-DF2": 0.35, "RPBE": 1.37, "ωB97M-V": 0.13}, {"member": "Ga(CH₃)₃", "note": "F* + Ga(CH₃)₃ → CH₃* + GaF(CH₃)₂. Ga goes to a terminal F of the same Zr atom. The Ga–F bond is already made at the path's start, and its forming may have a barrier. In r²SCAN+rVV10 this path's own products lie 1.8 eV above the saddle. Its own record lists a doubt.", "r²SCAN+rVV10": -0.78, "HSE06-D3(BJ)": -0.69, "rev-vdW-DF2": -0.48, "RPBE": 0.53, "ωB97M-V": -0.75}, {"member": "In(CH₃)₃", "note": "F* + In(CH₃)₃ → CH₃* + InF(CH₃)₂. In goes to a terminal F of the same Zr atom. The In–F bond is already made at the path's start, and its forming may have a barrier. In r²SCAN+rVV10 this path's own products lie 2.2 eV above the saddle. Its own record lists a doubt. Its saddle is very loose, or another motion's.", "r²SCAN+rVV10": -1.18, "HSE06-D3(BJ)": -1.07, "rev-vdW-DF2": -0.85, "RPBE": 0.17, "ωB97M-V": -1.1}, {"member": "Si(CH₃)₄", "note": "F* + Si(CH₃)₄ → CH₃* + SiF(CH₃)₃. Si goes to a terminal F of the same Zr atom. Its own record lists a doubt.", "r²SCAN+rVV10": 0.97, "HSE06-D3(BJ)": 1.03, "rev-vdW-DF2": 1.13, "RPBE": 2.21, "ωB97M-V": 0.95}, {"member": "Zn(CH₃)₂", "note": "F* + Zn(CH₃)₂ → CH₃* + ZnF(CH₃). Zn goes to a terminal F of the same Zr atom. In r²SCAN+rVV10 this path's own products lie 1.8 eV above the saddle. Only a part of the step has a saddle."}], "agreement": {"margin": 0.03, "all methods but RPBE": {"on_each_member's_sign": {"agree": 6, "disagree": 0}, "on_each_pair's_order": {"agree": 15, "disagree": 0}}, "all methods": {"on_each_member's_sign": {"agree": 2, "disagree": 4}, "on_each_pair's_order": {"agree": 14, "disagree": 0, "too_close_to_tell": 1}}, "HSE06-D3(BJ) against r²SCAN+rVV10": {"on_each_member's_sign": {"agree": 6, "disagree": 0}, "on_each_pair's_order": {"agree": 15, "disagree": 0}, "mean_difference": 0.095, "mean_absolute_difference_as_percent_of_the_mean_size": 11.0, "mean_absolute_difference_in_changes_between_members_as_percent_of_their_mean_size": 2.2}, "rev-vdW-DF2 against r²SCAN+rVV10": {"on_each_member's_sign": {"agree": 6, "disagree": 0}, "on_each_pair's_order": {"agree": 15, "disagree": 0}, "mean_difference": 0.287, "mean_absolute_difference_as_percent_of_the_mean_size": 33.3, "mean_absolute_difference_in_changes_between_members_as_percent_of_their_mean_size": 8.4}, "ωB97M-V against r²SCAN+rVV10": {"on_each_member's_sign": {"agree": 6, "disagree": 0}, "on_each_pair's_order": {"agree": 15, "disagree": 0}, "mean_difference": 0.0267, "mean_absolute_difference_as_percent_of_the_mean_size": 3.9, "mean_absolute_difference_in_changes_between_members_as_percent_of_their_mean_size": 3.8}, "RPBE against r²SCAN+rVV10": {"on_each_member's_sign": {"agree": 2, "disagree": 4}, "on_each_pair's_order": {"agree": 14, "disagree": 0, "too_close_to_tell": 1}, "mean_difference": 1.32, "mean_absolute_difference_as_percent_of_the_mean_size": 153.6, "mean_absolute_difference_in_changes_between_members_as_percent_of_their_mean_size": 7.6}}}, {"quantity": "the adsorption energy, in eV", "methods_and_checks": ["A model of a step in thermal atomic layer etching. Materials and reagents are varied systematically, so this pair needn't be a known or workable etch. A star marks what is bound to the surface. Each gas is the one written molecule, though some would condense or form dimers, as those of Al and Ga do strongly. Plane-wave PAW DFT on slabs in the DFT code, with no zero-point terms. A learned potential proposed the structures, r²SCAN+rVV10 converged them, and any other method is a single point on those. This sort missed our check against the temperatures at which chlorosilanes begin to exchange Cl for F on fluoride powders, which tests only an order. Over 14 cases, the path's highest point over the free reagent in r²SCAN+rVV10 put 16 of 22 like pairs (73%) in the measured order, where the mark was 75% and chance gives 50%. No other reagent or sort of surface was tested. Si(CH₃)₄, which doesn't react, lay above SiCl₄ on 5 of the 5 fluorides that have both values, where the mark was 5 of 6. No single step's measured barrier was found. RPBE has no dispersion term, so can put a state that dispersion binds, as it does a large adsorbed molecule, far too high. The methods' agreement is therefore also counted without it. A search with twice the effort and another seed led DFT to a highest saddle or a product over 0.1 eV lower in 8 of 28 repeated cases (by up to 1.19 eV), and to another sort of outcome in 3. On bare oxides alone, it found a lower one in 4 of 7. "], "members": [{"member": "Al(CH₃)₃", "note": "F* + Al(CH₃)₃ → CH₃* + AlF(CH₃)₂. The gas is bound as an adduct, by its Al to the surface's F. Its own record lists a doubt.", "r²SCAN+rVV10": -1.41, "HSE06-D3(BJ)": -1.32, "rev-vdW-DF2": -1.06, "RPBE": -0.07, "ωB97M-V": -1.33}, {"member": "AlCl(CH₃)₂", "note": "F* + AlCl(CH₃)₂ → CH₃* + AlFCl(CH₃). The gas is bound as an adduct, by its Al to the surface's F. Its own record lists a doubt.", "r²SCAN+rVV10": -1.81, "HSE06-D3(BJ)": -1.74, "rev-vdW-DF2": -1.46, "RPBE": -0.39, "ωB97M-V": -1.78}, {"member": "B(CH₃)₃", "note": "F* + B(CH₃)₃ → CH₃* + BF(CH₃)₂. Its own record lists a doubt.", "r²SCAN+rVV10": -0.34, "HSE06-D3(BJ)": -0.31, "rev-vdW-DF2": -0.22, "RPBE": 0.31, "ωB97M-V": -0.34}, {"member": "Ga(CH₃)₃", "note": "F* + Ga(CH₃)₃ → CH₃* + GaF(CH₃)₂. The gas is bound as an adduct, by its Ga to the surface's F. Its own record lists a doubt.", "r²SCAN+rVV10": -0.95, "HSE06-D3(BJ)": -0.83, "rev-vdW-DF2": -0.65, "RPBE": 0.39, "ωB97M-V": -0.87}, {"member": "In(CH₃)₃", "note": "F* + In(CH₃)₃ → CH₃* + InF(CH₃)₂. The gas is bound as an adduct, by its In to the surface's F. Its own record lists a doubt.", "r²SCAN+rVV10": -1.24, "HSE06-D3(BJ)": -1.1, "rev-vdW-DF2": -0.9, "RPBE": 0.16, "ωB97M-V": -1.13}, {"member": "Si(CH₃)₄", "note": "F* + Si(CH₃)₄ → CH₃* + SiF(CH₃)₃. Its own record lists a doubt.", "r²SCAN+rVV10": -0.54, "HSE06-D3(BJ)": -0.53, "rev-vdW-DF2": -0.36, "RPBE": 0.49, "ωB97M-V": -0.53}, {"member": "Zn(CH₃)₂", "note": "F* + Zn(CH₃)₂ → CH₃* + ZnF(CH₃). Its own record lists a doubt.", "r²SCAN+rVV10": -0.81, "HSE06-D3(BJ)": -0.72, "rev-vdW-DF2": -0.53, "RPBE": 0.36, "ωB97M-V": -0.76}], "agreement": {"margin": 0.03, "all methods but RPBE": {"on_each_member's_sign": {"agree": 7, "disagree": 0}, "on_each_pair's_order": {"agree": 21, "disagree": 0}}, "all methods": {"on_each_member's_sign": {"agree": 2, "disagree": 5}, "on_each_pair's_order": {"agree": 17, "disagree": 3, "too_close_to_tell": 1}}, "HSE06-D3(BJ) against r²SCAN+rVV10": {"on_each_member's_sign": {"agree": 7, "disagree": 0}, "on_each_pair's_order": {"agree": 21, "disagree": 0}, "mean_difference": 0.0786, "mean_absolute_difference_as_percent_of_the_mean_size": 7.7, "mean_absolute_difference_in_changes_between_members_as_percent_of_their_mean_size": 9.0}, "rev-vdW-DF2 against r²SCAN+rVV10": {"on_each_member's_sign": {"agree": 7, "disagree": 0}, "on_each_pair's_order": {"agree": 21, "disagree": 0}, "mean_difference": 0.274, "mean_absolute_difference_as_percent_of_the_mean_size": 27.0, "mean_absolute_difference_in_changes_between_members_as_percent_of_their_mean_size": 16.6}, "ωB97M-V against r²SCAN+rVV10": {"on_each_member's_sign": {"agree": 7, "disagree": 0}, "on_each_pair's_order": {"agree": 21, "disagree": 0}, "mean_difference": 0.0514, "mean_absolute_difference_as_percent_of_the_mean_size": 5.1, "mean_absolute_difference_in_changes_between_members_as_percent_of_their_mean_size": 7.9}, "RPBE against r²SCAN+rVV10": {"on_each_member's_sign": {"agree": 2, "disagree": 5}, "on_each_pair's_order": {"agree": 17, "disagree": 3, "too_close_to_tell": 1}, "mean_difference": 1.19, "mean_absolute_difference_as_percent_of_the_mean_size": 117.6, "mean_absolute_difference_in_changes_between_members_as_percent_of_their_mean_size": 48.9}}}, {"quantity": "the reaction energy, in eV", "methods_and_checks": ["A model of a step in thermal atomic layer etching. Materials and reagents are varied systematically, so this pair needn't be a known or workable etch. A star marks what is bound to the surface. Each gas is the one written molecule, though some would condense or form dimers, as those of Al and Ga do strongly. Plane-wave PAW DFT on slabs in the DFT code, with no zero-point terms. A learned potential proposed the structures, r²SCAN+rVV10 converged them, and any other method is a single point on those. This sort missed our check against the temperatures at which chlorosilanes begin to exchange Cl for F on fluoride powders, which tests only an order. Over 14 cases, the path's highest point over the free reagent in r²SCAN+rVV10 put 16 of 22 like pairs (73%) in the measured order, where the mark was 75% and chance gives 50%. No other reagent or sort of surface was tested. Si(CH₃)₄, which doesn't react, lay above SiCl₄ on 5 of the 5 fluorides that have both values, where the mark was 5 of 6. No single step's measured barrier was found. RPBE has no dispersion term, so can put a state that dispersion binds, as it does a large adsorbed molecule, far too high. The methods' agreement is therefore also counted without it. A search with twice the effort and another seed led DFT to a highest saddle or a product over 0.1 eV lower in 8 of 28 repeated cases (by up to 1.19 eV), and to another sort of outcome in 3. On bare oxides alone, it found a lower one in 4 of 7. "], "members": [{"member": "Al(CH₃)₃", "note": "F* + Al(CH₃)₃ → CH₃* + AlF(CH₃)₂. Its own record lists a doubt.", "r²SCAN+rVV10": 0.24, "HSE06-D3(BJ)": 0.22, "rev-vdW-DF2": 0.29, "RPBE": 0.45, "ωB97M-V": 0.24}, {"member": "AlCl(CH₃)₂", "note": "F* + AlCl(CH₃)₂ → CH₃* + AlFCl(CH₃). Its own record lists a doubt.", "r²SCAN+rVV10": 0.4, "HSE06-D3(BJ)": 0.39, "rev-vdW-DF2": 0.46, "RPBE": 0.61, "ωB97M-V": 0.41}, {"member": "B(CH₃)₃", "note": "F* + B(CH₃)₃ → CH₃* + BF(CH₃)₂. Its own record lists a doubt.", "r²SCAN+rVV10": 0.77, "HSE06-D3(BJ)": 0.71, "rev-vdW-DF2": 0.82, "RPBE": 0.93, "ωB97M-V": 0.75}, {"member": "Ga(CH₃)₃", "note": "F* + Ga(CH₃)₃ → CH₃* + GaF(CH₃)₂. Its own record lists a doubt.", "r²SCAN+rVV10": 1.01, "HSE06-D3(BJ)": 0.98, "rev-vdW-DF2": 1.03, "RPBE": 1.15, "ωB97M-V": 1.03}, {"member": "In(CH₃)₃", "note": "F* + In(CH₃)₃ → CH₃* + InF(CH₃)₂. Its own record lists a doubt.", "r²SCAN+rVV10": 1.03, "HSE06-D3(BJ)": 1.04, "rev-vdW-DF2": 1.06, "RPBE": 1.17, "ωB97M-V": 1.1}, {"member": "Si(CH₃)₄", "note": "F* + Si(CH₃)₄ → CH₃* + SiF(CH₃)₃. Its own record lists a doubt.", "r²SCAN+rVV10": 0.72, "HSE06-D3(BJ)": 0.71, "rev-vdW-DF2": 0.8, "RPBE": 0.93, "ωB97M-V": 0.72}, {"member": "Zn(CH₃)₂", "note": "F* + Zn(CH₃)₂ → CH₃* + ZnF(CH₃). Its own record lists a doubt.", "r²SCAN+rVV10": 1.24, "HSE06-D3(BJ)": 1.19, "rev-vdW-DF2": 1.26, "RPBE": 1.38, "ωB97M-V": 1.25}], "agreement": {"margin": 0.03, "all methods but RPBE": {"on_each_member's_sign": {"agree": 7, "disagree": 0}, "on_each_pair's_order": {"agree": 19, "disagree": 0, "too_close_to_tell": 2}}, "all methods": {"on_each_member's_sign": {"agree": 7, "disagree": 0}, "on_each_pair's_order": {"agree": 19, "disagree": 0, "too_close_to_tell": 2}}, "HSE06-D3(BJ) against r²SCAN+rVV10": {"on_each_member's_sign": {"agree": 7, "disagree": 0}, "on_each_pair's_order": {"agree": 19, "disagree": 0, "too_close_to_tell": 2}, "mean_difference": -0.0243, "mean_absolute_difference_as_percent_of_the_mean_size": 3.5, "mean_absolute_difference_in_changes_between_members_as_percent_of_their_mean_size": 6.8}, "rev-vdW-DF2 against r²SCAN+rVV10": {"on_each_member's_sign": {"agree": 7, "disagree": 0}, "on_each_pair's_order": {"agree": 19, "disagree": 0, "too_close_to_tell": 2}, "mean_difference": 0.0443, "mean_absolute_difference_as_percent_of_the_mean_size": 5.7, "mean_absolute_difference_in_changes_between_members_as_percent_of_their_mean_size": 6.2}, "ωB97M-V against r²SCAN+rVV10": {"on_each_member's_sign": {"agree": 7, "disagree": 0}, "on_each_pair's_order": {"agree": 19, "disagree": 0, "too_close_to_tell": 2}, "mean_difference": 0.0129, "mean_absolute_difference_as_percent_of_the_mean_size": 2.4, "mean_absolute_difference_in_changes_between_members_as_percent_of_their_mean_size": 7.0}, "RPBE against r²SCAN+rVV10": {"on_each_member's_sign": {"agree": 7, "disagree": 0}, "on_each_pair's_order": {"agree": 19, "disagree": 0, "too_close_to_tell": 2}, "mean_difference": 0.173, "mean_absolute_difference_as_percent_of_the_mean_size": 22.4, "mean_absolute_difference_in_changes_between_members_as_percent_of_their_mean_size": 9.2}}}]}